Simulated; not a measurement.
{"material": "amorphous Fe₆₅Al₂₀B₁₅", "nominal_atomic_percent": {"Al": 20.0, "B": 15.0, "Fe": 65.0}, "how_its_cells_were_made": "The learned potential PET-OMat-S 1.0 cooled 4 melts of about 100 atoms (starting temperature 2400 to 2600 K) at 67 to 72 K/ps, with its pressure corrected to DFT's, to 45% of their starting temperature, and then to 300 K in a few ps. VASP, in r²SCAN at one k-point, with collinear spin from a ferromagnetic start, then relaxed each glass's atoms and volume at 0 K. So fast a quench leaves more disorder than a real glass has, and the composition may really crystallise or unmix.", "cell": "Number 4 of 4. One cell's values scatter about the glass's.", "atoms_in_the_cell": {"Al": 21, "B": 15, "Fe": 67}, "structure": {"method": "A learned potential's quench, relaxed in r²SCAN by VASP.", "cubic_cell_side_angstrom": 10.56, "positions_angstrom": {"Al": [[4.19, 2.13, 1.62], [5.16, 6.05, 9.98], [9.45, 9.06, 0.63], [4.14, 5.86, 1.78], [10.04, 7.7, 6.3], [0.02, 2.65, 1.62], [5.36, 4.11, 8.09], [9.52, 9.2, 3.8], [0.09, 1.23, 3.97], [7.8, 7.32, 4.72], [3.46, 8.23, 9.39], [1.81, 3.13, 5.68], [7.96, 9.69, 6.68], [5.48, 10.17, 2.18], [1.34, 3.96, 10.15], [9.58, 2.77, 5.91], [8.27, 0.45, 2.36], [3.92, 9.31, 4.45], [7.02, 3.58, 5.04], [6.76, 0.38, 8.85], [4.42, 2.38, 6.04]], "B": [[6.18, 1.32, 4.99], [0.82, 5.48, 8.8], [6.83, 4.07, 2.83], [0.21, 2.23, 9.41], [4.15, 5.72, 3.96], [10.01, 10.36, 7.85], [7.79, 8.96, 8.99], [9.11, 6.88, 1.62], [4.58, 10.19, 8.38], [5.19, 2.53, 10.15], [8.87, 10.31, 9.18], [2.89, 6.75, 6.92], [2.29, 10.17, 0.2], [8.74, 5.43, 0.75], [3.57, 1.96, 9.81]], "Fe": [[2.3, 4.01, 1.83], [1.14, 5.59, 6.27], [4.84, 6.68, 7.66], [2.87, 5.26, 8.42], [10.5, 6.69, 3.98], [7.43, 5.13, 9.59], [0.14, 5.25, 1.76], [7.17, 9.74, 0.32], [5.45, 8.15, 0.66], [2.95, 0.06, 2.21], [1.41, 9.64, 3.81], [0.59, 7.86, 1.97], [5.92, 8.26, 6.02], [9.47, 3.91, 9.82], [8.07, 4.05, 7.47], [0.32, 3.73, 7.78], [0.2, 4.0, 3.86], [1.31, 7.25, 8.16], [10.33, 10.29, 5.89], [6.71, 9.81, 4.27], [4.09, 7.06, 5.34], [6.45, 2.02, 3.07], [2.15, 6.3, 0.14], [4.54, 3.67, 3.67], [6.15, 5.67, 3.96], [7.15, 2.78, 9.37], [6.8, 6.02, 1.55], [1.3, 9.46, 7.51], [1.16, 8.55, 10.25], [9.08, 1.66, 8.2], [3.65, 8.9, 7.01], [6.94, 1.93, 6.92], [5.34, 0.06, 6.45], [6.44, 5.64, 6.33], [7.57, 8.33, 2.34], [2.71, 0.33, 8.73], [9.13, 5.31, 5.62], [10.24, 6.6, 10.29], [9.56, 5.9, 8.01], [3.7, 3.99, 10.37], [5.8, 3.92, 0.96], [1.96, 1.68, 0.36], [4.38, 1.08, 4.0], [7.78, 7.37, 10.33], [0.6, 10.49, 1.62], [8.74, 2.86, 3.39], [9.75, 8.45, 8.67], [4.45, 0.04, 10.49], [6.54, 1.45, 0.7], [0.83, 1.37, 7.35], [5.81, 8.58, 8.69], [4.9, 1.69, 8.37], [2.29, 5.01, 4.0], [8.11, 3.51, 1.2], [8.22, 0.95, 4.97], [5.35, 7.72, 3.16], [2.76, 2.84, 8.03], [8.92, 1.29, 0.06], [1.82, 7.99, 5.53], [2.57, 7.3, 3.32], [3.12, 8.44, 1.32], [2.28, 2.2, 3.34], [3.95, 4.82, 6.0], [0.4, 0.21, 9.68], [8.57, 5.32, 3.1], [2.45, 0.49, 5.63], [7.66, 7.25, 7.63]]}}, "density": {"method": "The volume that VASP's r²SCAN gave after the learned potential's quench.", "known_error": "Against 31 measured amorphous metals it was 3% high on average, and its root-mean-square error in a change was 9%.", "g_per_cm3": 6.3}}